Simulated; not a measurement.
{"formula": "RbNdTa2O7", "space_group": "P4/mmm", "property": "relaxed structure and formation energy", "method": {"name": "r²SCAN", "program": "our DFT code", "known_error": "On compounds of trivalent lanthanides with 4f in the core in our tests, it missed measured volumes by 1.5% and five formation enthalpies by 0.1 eV per atom on average. Its competing phases and elements may have used one too. Put on one zero, their energies agreed within 0.13 meV per atom in nine of ten, but about one magnetic run in fifty ended in another state."}, "notes": ["A learned potential took the relaxation's first steps, and DFT finished it. No distortion of lower symmetry was looked for, except any that an order of spins or orbitals brings, so the crystal may be unstable against one.", "The values with spin–orbit coupling rest on a further run, with no atom moved. All the others leave it out. In our tests on six compounds, our DFT code and VASP differed by 0.01 eV per atom on average in the coupling's effect on the formation energy.", "The hull is built from a list of measured and predicted phases of these elements, in the same method. Most of those were relaxed by a learned potential and then loosely by DFT, which in a few left the potential's cell as it was.", "A label such as O1 counts that element's sites, in the structure's order.", "The formation energy is relative to bcc Rb, double hcp Nd, bcc Ta and O₂ molecules.", "Our list of phases has no other structure of this formula, so none was compared.", "Nd is calculated as trivalent, with its 4f electrons held in the core, so their moment and levels are left out. Its PAW file is pslibrary's, regenerated with an added f projector that was set by agreement with VASP.", "Holding 4f in the core leaves false steps in formation energy from one lanthanide to the next. In our tests against measurement, and relative to La₂O₃, the sesquioxides in plain r²SCAN are bound too weakly by 0.4 eV for each Pr, 0.25 for Nd and 0.1 for Sm, and too strongly by up to 0.1 for Tb to Er and 0.2 for Tm. Gd's and Lu's, with 4f in the valence, are 0.15 and 0.2 too weak on that scale. The steps are smaller in alloys. The energy above the hull mostly cancels these steps. A frozen 4f shell overstates the lanthanides' contraction. In our r²SCAN tests against measured cells, insulators' volumes were typically 2% too large with Pr or Nd and 1 to 2% too small with Dy to Tm, against 0.5% too large with Y, La or Lu.", "The gap in r²SCAN is usually too narrow, but the 4f levels that are left out, above all Pr's and Tb's, can really lie inside a wide gap, and make the real one narrower still.", "Its values with spin–orbit coupling are our DFT code's without it, plus the changes that VASP finds in r²SCAN, since our DFT code can't add it with our PAW files that hold 4f electrons in the core."], "structure": {"cell": {"a": 3.864, "c": 11.187}, "sites": [["Rb", "1a", 0, 0, 0], ["Nd", "1b", 0, 0, 0.5], ["Ta", "2h", 0.5, 0.5, 0.2985], ["O", "1d", 0.5, 0.5, 0.5], ["O", "2h", 0.5, 0.5, 0.1388], ["O", "4i", 0, 0.5, 0.3381]], "relaxed_in": "r²SCAN", "before_relaxation": {"source": "a calculated one from the Open Quantum Materials Database", "space_group": "P4/mmm", "cell": {"a": 3.864, "c": 11.135}, "sites": [["Rb", "1a", 0, 0, 0], ["Nd", "1b", 0, 0, 0.5], ["Ta", "2h", 0.5, 0.5, 0.2967], ["O", "1d", 0.5, 0.5, 0.5], ["O", "2h", 0.5, 0.5, 0.1348], ["O", "4i", 0, 0.5, 0.3376]]}}, "values": {"formation_energy_eV_per_atom": -3.164, "energy_above_hull_meV_per_atom": 42, "band_gap_eV": 2.65, "gap_is_direct": false, "least_direct_gap_eV": 2.88, "density_g_per_cm3": 7.0, "volume_Å3_per_atom": 15.18, "magnetic_order_without_4f_moments": "none", "formation_energy_with_spin_orbit_eV_per_atom": -3.147, "band_gap_with_spin_orbit_eV": 2.61, "least_direct_gap_with_spin_orbit_eV": 2.79, "dimensions_of_bonding": 3, "is_polar": false, "nearest_neighbours_Å": {"Ta–O": 1.79, "Nd–O": 2.65, "Rb–O": 3.14}, "neighbours": {"Rb": "8 O at 3.14 Å [RbO₈ cube]", "Nd": "12 O (8 at 2.65 and 4 at 2.73 Å) [NdO₁₂ cuboctahedron]", "Ta": "6 O (1 at 1.79, 4 at 1.98 and 1 at 2.25 Å) [TaO₆ octahedron, uneven bonds, angles 77 to 103°]", "O1": "2 Ta at 2.25 Å (180° apart) and 4 Nd at 2.73 Å", "O2": "1 Ta at 1.79 Å and 4 Rb at 3.14 Å", "O3": "2 Ta at 1.98 Å (154° apart) and 2 Nd at 2.65 Å"}, "shortest_distances_of_other_pairs_Å": {"Nd–Ta": 3.54, "Rb–Rb": 3.86, "Nd–Nd": 3.86, "Ta–Ta": 3.86}, "lowest_mixture_of_other_formulas": [{"formula": "NdTaO4", "space_group": "P2/c", "share_of_atoms": 0.545, "formation_energy_eV_per_atom": -3.498, "structure_is_from": "the Materials Project"}, {"formula": "RbTaO3", "space_group": "C2/m", "share_of_atoms": 0.455, "formation_energy_eV_per_atom": -2.854, "structure_is_from": "the Materials Project"}], "energy_above_that_mixture_meV_per_atom": 42}, "measured": ["Measured on RbNdTa2O7 (phase not stated): band gap 4.54 eV (powder)."], "notes_on_the_results": {"notes": ["Through its 12 O, Nd shares faces with 4 Nd and 8 Ta, and corners with 4 Nd. Through its 6 O, Ta shares faces with 4 Nd, and corners with 5 Ta (Ta–O–Ta 154 to 180°). That count leaves out Rb.", "No moments survive from a start with parallel spins.", "The band gap is indirect, from M to Γ. The least direct gap lies at Γ.", "In VASP's r²SCAN, the gap with spin–orbit coupling is 2.61 eV, against 2.65 eV without it."]}, "run_times": {"relaxation_and_ground_state": ["Our DFT code, r²SCAN single point, 2 runs (11 atoms): 10 s (50 k-points, spin-polarised) and 10 s (256 k-points) on 4 vCPUs (AMD EPYC).", "Our DFT code, r²SCAN relaxation (11 atoms, 50 k-points, 6 steps): 12 s on 4 vCPUs (AMD EPYC).", "Our DFT code, r²SCAN single point with band energies, 2 runs (11 atoms, 50 k-points): 10 s (bands at 19 k-points) and 14 s (bands at 61 k-points) on 4 vCPUs (AMD EPYC)."]}}